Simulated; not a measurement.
{"formula": "Bi2O2(SeO3)", "space_group": "Aem2", "property": "the electronic and static permittivities, Born charges and optical vibrations at Γ", "method": {"name": "the dielectric response, starting from the crystal as relaxed in r²SCAN0", "program": "our DFT code", "run_in": "r²SCAN0", "by_quantity": ["birefringence: r²SCAN0, of the electrons alone, at long wavelengths; in size", "refractive index: r²SCAN0, of the electrons alone, at long wavelengths"], "in_general": "Perturbation theory gives the electronic permittivity and, except in most magnets, the Born charges. Where it can't take the ground state's functional, another stands in. Harmonic vibrations give the ions' part. Against measurements, r²SCAN's electronic permittivity was typically 5% off (HSE06's 2%), at worst 31% high or 66% low, and the top frequency 3%. Across 120 crystals, r²SCAN's static permittivity was typically 4% off below 20, and 21% above. Our DFT code gives the electrons' response and force constants. A repeat uses VASP. Our own scripts take slopes where runs give only forces or Berry phases, impose symmetry and sum rules, find the modes, and apply Gonze and Lee's formulas.", "caveats": ["Our DFT code calculated the response to a field and the vibrations at Γ by perturbation theory in r²SCAN0, for the relaxed crystal. The force constants come from a coarser k-mesh than usual, and are corrected by the change that r²SCAN shows between the two. The field's k-mesh was a little too coarse. So the response is corrected by two thirds of the change that r²SCAN shows from that mesh to a converged one, since HSE06's electronic permittivity changed by about that share in our tests.", "Those differ slightly, which adds to the error of any difference between the runs, and can by itself fail a check."]}, "caution": "Some of these results are doubtful; see the notes after them.", "values": {"electronic_permittivity": 4.16, "static_permittivity": null, "refractive_index": 2.041, "birefringence": 0.113, "lowest_optical_vibration_at_Γ_in_cm⁻¹": 11, "highest_vibration_at_Γ_without_the_longitudinal_shift_in_cm⁻¹": 877, "highest_vibration_at_Γ_with_the_longitudinal_shift_in_cm⁻¹": 879}, "structure": {"cell": {"a": 11.511, "b": 16.263, "c": 5.463}, "sites": [["Bi", "4c", 0.1223, 0.25, 0], ["Bi", "4c", 0.3756, 0.25, 0.4589], ["Bi", "8d", 0.1077, 0.0853, 0.4527], ["Se", "8d", 0.3555, 0.0872, 0.9499], ["O", "4a", 0, 0, 0.2507], ["O", "4c", 0.2054, 0.25, 0.3507], ["O", "8d", 0.0167, 0.1607, 0.1768], ["O", "8d", 0.2292, 0.0576, 0.075], ["O", "8d", 0.3029, 0.156, 0.7444], ["O", "8d", 0.415, 0.1481, 0.1646]], "relaxed_in": "r²SCAN0", "starting_structure": "a measured one from the Crystallography Open Database"}, "notes_on_the_results": {"notes": ["Our DFT code calculated the response to a field and the vibrations at Γ by perturbation theory in r²SCAN0, for the relaxed crystal. The force constants come from a coarser k-mesh than usual, and are corrected by the change that r²SCAN shows between the two. The field's k-mesh was a little too coarse. So the response is corrected by two thirds of the change that r²SCAN shows from that mesh to a converged one, since HSE06's electronic permittivity changed by about that share in our tests. Uncorrected, its mean is 4.11.", "Electronic permittivity ε∞, with the ions held: 3.93 along a, 4.17 along b and 4.39 along c, with a mean of 4.16. Well below the gap and above the vibrations, the mean gives a refractive index of 2.041, and the birefringence is 0.113. Light that passes straight through the layers has indices of 2.041 and 2.096, which differ by 0.055.", "Born charges in e, as means over directions, with their range over an element's sites: Bi +3.86 to +4.63, Se +2.95, O −2.68 to −2.10.", "The static permittivity is too unsure to count as a result. A polar vibration, at 11 cm⁻¹, is too near zero to tell whether the crystal would distort, since for such a vibration a real frequency under 21 cm⁻¹ can't be told from an imaginary one. As calculated, the static permittivity would be 11.8 along a, 323 along b and 29.6 along c, with a mean of 122. The polar vibrations' mean frequency, weighted by what each adds and taken over inverse squares, is only roughly 12 cm⁻¹.", "Optical vibrations at Γ, without the longitudinal shift, run from 11 to 877 cm⁻¹, and number 93. The lowest one's kinetic energy is 60% Bi and 32% O, and the highest one's 90% O. With the field that a long polar wave brings, the highest frequency in any direction is 879 cm⁻¹."], "on_the_method": {"caveats": ["The static permittivity is too unsure to count as a result. A polar vibration, at 11 cm⁻¹, is too near zero to tell whether the crystal would distort, since for such a vibration a real frequency under 21 cm⁻¹ can't be told from an imaginary one."]}}, "run_times": {"this_calculation": ["Our DFT code, r²SCAN0 DFPT Γ-point phonons with their ground state (32 atoms, 6 k-points): 2.2 h on 16 vCPUs (Intel Xeon).", "Our DFT code, r²SCAN DFPT Γ-point phonons with their ground state, 2 runs (32 atoms): 76 s (6 k-points) and 2.8 min (24 k-points) on 16 vCPUs.", "Our DFT code, r²SCAN0 single point (32 atoms, 6 k-points): 30 s on 16 vCPUs (AMD EPYC).", "Our DFT code, r²SCAN0 DFPT permittivity and Born charges with their ground state (32 atoms, 6 k-points): 29 min on 16 vCPUs (Intel Xeon).", "Our DFT code, r²SCAN DFPT permittivity and Born charges with their ground state (32 atoms, 6 k-points): 69 s on 16 vCPUs (AMD EPYC).", "Our DFT code, r²SCAN DFPT permittivity and Born charges with their ground state (32 atoms, 24 k-points, further k-points of its own for the field's response): 40 s on 16 vCPUs (AMD EPYC).", "Together these used 45 vCPU-hours."]}}